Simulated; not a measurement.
{"formula": "Ba3Fe2WO9", "space_group": "P6_3mc", "property": "relaxed structure and formation energy", "method": {"name": "r²SCAN+U (U = 2.5 eV on Fe and 3 eV on W)", "program": "dft", "known_error": "On oxides and halides with a U in our tests, it missed measured formation enthalpies by 0.03 eV per atom and volumes by 1% on average. Its competing phases and elements may have used any of our builds. Put on one zero, their energies agreed within 0.13 meV per atom in nine of ten, but about one magnetic run in fifty ended in another state."}, "notes": ["A learned potential took the relaxation's first steps, and DFT finished it. No distortion of lower symmetry was looked for, except any that an order of spins or orbitals brings, so the crystal may be unstable against one.", "The values with spin–orbit coupling rest on a further run, with no atom moved and the spins started along c. All the others leave it out.", "The hull is built from a list of measured and predicted phases of these elements, in the same method. Most of those were relaxed by a learned potential and then loosely by DFT, which in a few left the potential's cell as it was.", "The energies of the metals with a U, and of O₂, F₂ and Cl₂, each have a shift that is fitted to measured formation enthalpies.", "A label such as Ba1 counts that element's sites, in the structure's order.", "The formation energy is relative to bcc Ba, Fe's fitted energy, W's fitted energy and O₂'s fitted energy.", "Our list of phases has no other structure of this formula, so none was compared.", "The relaxed crystal is itself among the listed phases, one from the Materials Project.", "The formation energy isn't corrected for spin–orbit coupling.", "In our tests on oxides, the gap in r²SCAN with a U missed measured ones by 0.5 eV on average, and was about as often too wide as too narrow.", "r²SCAN+U can choose the wrong magnetic order, or give one to a crystal that really has none."], "values": {"formation_energy_eV_per_atom": -2.59, "energy_above_hull_meV_per_atom": 0, "band_gap_eV": 2.68, "gap_is_direct": true, "least_direct_gap_eV": 2.68, "density_g_per_cm3": 6.9, "volume_Å3_per_atom": 13.65, "magnetic_order": "antiferromagnetic", "kind_of_order_is_decided_in_this_method": true, "net_moment_μB_per_formula_unit": 0.0, "band_gap_with_spin_orbit_eV": 2.66, "dimensions_of_bonding": 3, "is_polar": true, "nearest_neighbours_Å": {"W–O": 1.9, "Fe–O": 1.91, "Ba–O": 2.85}, "neighbours": {"Ba1 and Ba3": "12 O at 2.87 to 2.92 Å", "Ba2": "12 O (3 at 2.85, 6 at 2.90 and 3 at 3.09 Å) [BaO₁₂ cuboctahedron]", "Fe1 and Fe2": "6 O (3 at 1.91 to 1.94 and 3 at 2.18 Å) [FeO₆ octahedron, uneven bonds, angles 74 to 99°]", "W": "6 O (3 at 1.90 and 3 at 1.95 Å) [WO₆ octahedron, angles 84 to 94°]", "O1": "2 Fe at 1.91 and 1.94 Å (177° apart) and 4 Ba (1 at 2.89, 2 at 2.90 and 1 at 2.92 Å)", "O2 and O3": "1 W at 1.90 to 1.95 Å, 1 Fe at 2.18 Å (W–O–Fe 86 to 174°) and 4 Ba at 2.85 to 3.09 Å"}, "shortest_distances_of_other_pairs_Å": {"Fe–W": 2.82, "Ba–Fe": 3.29, "Ba–W": 3.48, "Fe–Fe": 3.85, "Ba–Ba": 3.93}, "lowest_mixture_of_other_formulas": [{"formula": "Ba2WO5", "space_group": "Pnma", "share_of_atoms": 0.533, "formation_energy_eV_per_atom": -2.924, "structure_is_from": "the Materials Project"}, {"formula": "BaFe2O4", "space_group": "Cmc2_1", "share_of_atoms": 0.467, "formation_energy_eV_per_atom": -2.172, "structure_is_from": "the Materials Project"}], "energy_above_that_mixture_meV_per_atom": -16}, "structure": {"cell": {"a": 5.778, "c": 14.167}, "sites": [["Ba", "2a", 0, 0, 0], ["Ba", "2b", "1/3", "2/3", 0.147], ["Ba", "2b", "1/3", "2/3", 0.8361], ["Fe", "2a", 0, 0, 0.2389], ["Fe", "2b", "1/3", "2/3", 0.6036], ["W", "2b", "1/3", "2/3", 0.4048], ["O", "6c", 0.1652, 0.8348, 0.6677], ["O", "6c", 0.1724, 0.8276, 0.3333], ["O", "6c", 0.484, 0.516, 0.4922]], "relaxed_in": "r²SCAN+U (U = 2.5 eV on Fe and 3 eV on W)", "before_relaxation": {"source": "a calculated one from the Materials Project", "space_group": "P6_3mc", "cell": {"a": 5.86, "c": 14.384}, "sites": [["Ba", "2a", 0, 0, 0], ["Ba", "2b", "1/3", "2/3", 0.1462], ["Ba", "2b", "1/3", "2/3", 0.8339], ["Fe", "2a", 0, 0, 0.2397], ["Fe", "2b", "1/3", "2/3", 0.6025], ["W", "2b", "1/3", "2/3", 0.4048], ["O", "6c", 0.1643, 0.8357, 0.666], ["O", "6c", 0.1712, 0.8288, 0.3316], ["O", "6c", 0.4846, 0.5154, 0.4915]]}}, "notes_on_the_results": {"notes": ["Through its 12 O, Ba1 shares faces with 6 Ba, 5 Fe and 3 W, and corners with 12 Ba. Through its 12 O, Ba2 shares faces with 7 Ba, 6 Fe and 1 W, and corners with 9 Ba and 3 W. Through its 12 O, Ba3 shares faces with 7 Ba, 4 Fe and 3 W, and corners with 9 Ba and 3 Fe. Through its 6 O, Fe1 shares faces with 8 Ba, and corners with 3 Fe (Fe–O–Fe 177°) and 3 W. Through its 6 O, Fe2 shares faces with 7 Ba and 1 W, and corners with 3 Ba and 3 Fe (Fe–O–Fe 177°). Through its 6 O, W shares faces with 7 Ba and 1 Fe, and corners with 3 Ba and 3 Fe.", "Occupations of the d shells' natural orbitals, out of 1 for each spin, with U = 2.5 eV on Fe and 3 eV on W: Fe1, majority 1.00 × 3, 0.99 × 2 and minority 0.26 × 2, 0.11 × 3; Fe2, majority 1.00 × 3, 0.99 × 2 and minority 0.26 × 2, 0.14, 0.12 × 2; W, 0.40 × 2, 0.36 × 2, 0.34 in both spins.", "The band gap is direct, at Γ."]}, "run_times": {"relaxation_and_ground_state": ["The learned potential PET-OMat, first guess at the structure, which DFT may not use (30 atoms): 11 s on 4 vCPUs (Intel Xeon).", "r²SCAN+U single point, 14 runs: from 18 s (30 atoms, 32 k-points, spin-polarised, light settings) to 3.2 min (30 atoms, 147 k-points, spin-polarised) on 4 vCPUs, summing to 15 min.", "r²SCAN+U single point, 2 runs (60 atoms, 16 k-points, spin-polarised, light settings): 27 to 39 s each on 16 vCPUs (AMD EPYC).", "r²SCAN+U relaxation, 2 runs (30 atoms, 32 k-points, spin-polarised): 19 s (6 steps) and 85 s (7 steps) on 16 vCPUs.", "r²SCAN+U relaxation (30 atoms, 32 k-points, spin-polarised, 6 steps): 84 s on 4 vCPUs (Intel Xeon 6975P-C).", "r²SCAN+U single point with band energies, 2 runs (30 atoms, 147 k-points, spin-polarised): 31 s (bands at 4 k-points) and 60 s (bands at 51 k-points) on 16 vCPUs (AMD EPYC).", "r²SCAN+U single point with band energies (30 atoms, 32 k-points, bands at 11 k-points, spin-polarised): 52 s on 4 vCPUs (AMD EPYC).", "r²SCAN+U+SOC single point with band energies (30 atoms, 32 k-points, bands at 11 k-points): 7.0 min on 16 vCPUs (Intel Xeon).", "Together these used 4.2 vCPU-hours."]}}